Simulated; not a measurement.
{"formula": "PdGeTe", "space_group": "F-43m", "property": "band gap", "method": {"name": "HSE06, without phonons or spin–orbit coupling, but for the values that name the coupling", "program": "dft", "known_error": "In our tests HSE06 closed several narrow gaps, of up to 0.3 eV, and an optical one of 0.75 eV. A zero can also be false where the real crystal has a lower symmetry."}, "notes": ["The calculation keeps the crystal's symmetry, so it could miss a gap that needs orbitals or charges to order, or atoms to pair."], "caution": "The crystal's structure or ground state is in some doubt; see the notes after the results.", "values": {"band_gap_eV": 0.0, "band_gap_with_spin_orbit_eV": 0.0}, "structure": {"cell": {"a": 6.424}, "sites": [["Pd", "4a", 0, 0, 0], ["Ge", "4c", 0.25, 0.25, 0.25], ["Te", "4d", 0.75, 0.75, 0.75]], "relaxed_in": "r²SCAN", "starting_structure": "a calculated one from the Alexandria database"}, "ground_state": {"method": "r²SCAN", "program": "dft", "energy_above_hull_meV_per_atom": 175, "band_gap_eV": 0.0, "band_gap_with_spin_orbit_eV": 0.0, "magnetic_order": "none"}, "notes_on_the_results": {"notes": ["When HSE06 is made self-consistent with spin–orbit coupling, there is still no gap.", "The remaining notes are on the crystal's structure and ground state.", "The crystal lies 175 meV per atom above another structure of this formula, one built by analogy in space group Pbca."]}, "run_times": {"this_property": ["HSE06 single point with band energies (3 atoms, 6×6×6 k-mesh, bands at 6 k-points): 14 s on 16 vCPUs (Intel Xeon).", "HSE06 single point (3 atoms, 6×6×6 k-mesh): 9 s on 16 vCPUs (Intel Xeon).", "r²SCAN+SOC single point with band energies (3 atoms, 432 k-points, with a search for the band edges over many further k-points): 11 s on 4 vCPUs (Intel Xeon).", "HSE06+SOC single point (3 atoms, 6×6×6 k-mesh): 41 s on 16 vCPUs (Intel Xeon).", "Together these used 18 vCPU-minutes."]}}